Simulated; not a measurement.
{"material": "P-62m Pd₂Si(0001) on P-6m2 TaN(11-20)", "family": "joints between two conductors", "design": {"substrate": "TaN P-6m2", "film": "Pd2Si", "fit": 1}, "method": "One abrupt interface between two stoichiometric slabs in vacuum, at 0 K, with the film strained to the substrate. Indices are on the axes of each space group's standard setting. Each crystal was relaxed beforehand in r²SCAN+rVV10 in VASP. The learned potential PET-MAD ranked its faces and endings, and with D3 chose the arrangement, and but for magnetic metals and some other magnets set the film's thinning and inner displacements and each slab's far face, which DFT holds as they are. r²SCAN+rVV10 in our DFT code (PAW, 480 eV, dipole correction) relaxed up to 6 Å on each side of the interface, and the same atoms of each slab alone, for up to three pairs of endings. The values are those of the pair with the highest work of separation less the cost of its two cuts, which is the potential's less what the bare slabs gain in DFT.", "check_against_measurements": {"summary": "The works were compared with published values for 30 pairs. The 6 pairs of solid elements, whose values rest on estimated surface energies, were 0.27 J/m² off (root mean square), but the 24 of a metal on a carbide, nitride or boride, mostly measured as liquid drops and then raised by 28% (the median by which the solid metals' calculated surface energies exceed their liquids' measured surface tensions), were 1.3 J/m² too high on average, and their differences hardly beat predicting none (1.15 against 1.26 J/m²). The work functions of 41 faces, nearly all of elements, were 0.31 eV off, and 0.11 eV too low on average. Works between other compounds, and the distance, are unchecked. About a fifth of the library was added after this comparison: most of its magnets, ordered alloys and semimetals, every crystal of over 24 atoms, and those with Pr, Nd or a noble gas.", "properties": {"work of separation": {"bar": "missed, with an error in a change of 1.18 J/m², against a bar of 0.45 and 1.44 for predicting no change", "least_change_taken_as_resolved": "1.45 J/m²"}, "contact potential": {"bar": "missed, with an error in a change of 0.41 eV, against a bar of 0.30 and 0.82 for predicting no change", "least_change_taken_as_resolved": "0.45 eV"}}}, "warnings": ["Nothing tests how far the two crystals would react in time, or whether this interface could be grown. Other faces, endings or oxygen contents can give very different values."], "caution": "Some of these results are doubtful; see the notes after them.", "substrate": {"formula": "TaN", "space_group": "P-6m2", "lattice_lengths_A": [2.931, 2.931, 2.881], "face": "(11-20)", "cells_in_the_ending": 1, "outer_planes_before_relaxing": "TaN, TaN at 1.5 Å, TaN at 2.9 Å", "on_the_relaxed_bare_face": "each element's outermost atom lies at a depth of 0.0 Å for Ta and 0.1 Å for N", "bare_work_function_eV": 4.68}, "film": {"formula": "Pd2Si", "space_group": "P-62m", "lattice_lengths_A": [6.466, 6.466, 3.492], "face": "(0001)", "cells_in_the_ending": 1, "outer_planes_before_relaxing": "Pd₃Si, Pd₃Si₂ at 1.7 Å", "on_the_relaxed_bare_face": "each element's outermost atom lies at a depth of 0.0 Å for Si and 0.1 Å for Pd", "note": "The lattice lengths are the unstrained crystal's, and the bare levels the strained film's.", "bare_work_function_eV": 4.71}, "fit": "3 cells of Pd₂Si(0001) on 8 of TaN(11-20), with [1-100] along [0001], in 117.0 Å² and 236 atoms; the film is strained by +4.7% and +2.9% in the plane and −7.4% along its normal", "values": {"work_of_separation_J_per_m2": 3.34, "shortest_distance_across_A": 1.76, "contact_potential_eV": 0.03}, "standard_errors": {}, "definitions": {"work_of_separation_J_per_m2": "The energy to part the interface into two relaxed slabs, with the film still strained.", "shortest_distance_across_A": "The shortest distance between an atom of the substrate and one of the film.", "contact_potential_eV": "The film's work function less the substrate's, on the bare faces that join."}, "search": ["the learned potential PET-MAD, with D3's dispersion, relaxed 32 placings of 2 pairs of endings, and has a work of separation of 3.52 J/m² for this one", "TaN ends, before relaxing and in one cell of its face, in TaN, TaN at 1.5 Å, TaN at 2.9 Å", "Pd₂Si ends, before relaxing and in one cell of its face, in Pd₃Si, Pd₃Si₂ at 1.7 Å"], "other_endings": ["in the same DFT with Pd₂Si ending in Pd₃Si₂, Pd₃Si at 1.7 Å, which ranks 0.35 J/m² behind: contact potential −0.14 eV and work of separation 2.97 J/m², with a bare work function of 4.54 eV for Pd₂Si and Si–N nearest across (its joined cell's furthest atom, of Pd, moved 0.60 Å)"], "bonding": "shortest distance across 1.76 Å (Si–N, the film's atom first); contacts within 1.17 times their covalent radii and 0.7 Å of both atoms' shortest: Si–N 1.7 per nm² at 1.76–1.79 Å, Pd–N 5.1 per nm² at 2.12–2.25 Å, Pd–Ta 12.8 per nm² at 2.56–3.19 Å, Si–Ta 3.4 per nm² at 2.65–3.28 Å", "structure": {"cell_A": [[-11.523, 0.0, 0.0], [-5.762, -10.152, 0.0], [0.0, 0.0, 38.4]], "symbols": "Ta N Ta N Ta N Ta N Ta N Ta N Ta N Ta N Ta N Ta N Ta N Ta N Ta N Ta N Ta N Ta N Ta N Ta N Ta N Ta N Ta N Ta N Ta N Ta N Ta N Ta N Ta N Ta N Ta N Ta N Ta N Ta N Ta N Ta N Ta N Ta N Ta N Ta N Ta N Ta N Ta N Ta N Ta N Ta N Ta N Ta N Ta N Ta N Ta N Ta N Ta N Ta N Ta N Ta N Ta N Ta N Ta N Ta N Ta N Ta N Ta N Ta N Ta N Ta N Pd Pd Pd Si Si Pd Pd Pd Si Pd Pd Pd Si Si Pd Pd Pd Si Pd Pd Pd Si Si Pd Pd Pd Si Pd Pd Pd Si Si Pd Pd Pd Si Pd Pd Pd Si Si Pd Pd Pd Si Pd Pd Pd Si Si Pd Pd Pd Si Pd Pd Pd Si Si Pd Pd Pd Si Pd Pd Pd Si Si Pd Pd Pd Si Pd Pd Pd Si Si Pd Pd Pd Si Pd Pd Pd Si Si Pd Pd Pd Si Pd Pd Pd Si Si Pd Pd Pd Si Pd Pd Pd Si Si Pd Pd Pd Si", "substrate_atoms": 128, "positions_from_the_learned_potential_A": [[-11.52, -2.67, 7.58], [-10.08, -4.14, 7.62], [-11.52, -5.07, 8.9], [-10.08, -1.69, 8.92], [-11.52, -2.54, 10.42], [-10.08, -4.23, 10.43], [-11.52, -5.08, 11.87], [-10.08, -1.68, 11.87], [-11.52, -2.53, 13.34], [-10.08, -4.22, 13.33], [-11.52, -5.08, 14.78], [-10.08, -1.69, 14.78], [-11.53, -2.54, 16.28], [-10.08, -4.23, 16.25], [-11.5, -5.18, 17.65], [-10.08, -1.65, 17.55], [-8.64, -2.67, 7.58], [-7.2, -4.14, 7.62], [-8.64, -5.07, 8.9], [-7.2, -1.69, 8.92], [-8.64, -2.54, 10.42], [-7.2, -4.23, 10.43], [-8.64, -5.08, 11.87], [-7.2, -1.68, 11.87], [-8.64, -2.53, 13.34], [-7.2, -4.22, 13.34], [-8.64, -5.08, 14.78], [-7.2, -1.69, 14.78], [-8.63, -2.54, 16.28], [-7.21, -4.24, 16.28], [-8.66, -5.18, 17.65], [-7.2, -1.6, 17.58], [-14.4, -7.74, 7.58], [-12.96, -9.22, 7.62], [-14.4, -10.14, 8.9], [-12.96, -6.77, 8.92], [-14.4, -7.61, 10.42], [-12.96, -9.31, 10.43], [-14.4, -10.15, 11.87], [-12.96, -6.76, 11.87], [-14.41, -7.61, 13.35], [-12.97, -9.3, 13.33], [-8.65, -0.0, 14.81], [-12.97, -6.77, 14.77], [-14.4, -7.64, 16.28], [-12.97, -9.33, 16.24], [-8.64, -0.11, 17.76], [-12.98, -6.73, 17.53], [-5.76, -2.67, 7.58], [-4.32, -4.14, 7.62], [-5.76, -5.07, 8.9], [-4.32, -1.69, 8.92], [-5.76, -2.54, 10.42], [-4.32, -4.23, 10.43], [-5.76, -5.08, 11.87], [-4.32, -1.68, 11.87], [-5.76, -2.54, 13.35], [-4.32, -4.22, 13.35], [-5.76, -5.07, 14.82], [-4.32, -1.7, 14.8], [-5.78, -2.52, 16.34], [-4.32, -4.24, 16.33], [-5.8, -5.17, 17.71], [-4.32, -1.56, 17.6], [-11.52, -7.74, 7.58], [-10.08, -9.22, 7.62], [-11.52, -10.14, 8.9], [-10.08, -6.77, 8.92], [-11.52, -7.61, 10.42], [-10.08, -9.31, 10.43], [-11.52, -10.15, 11.87], [-10.08, -6.76, 11.87], [-11.52, -7.62, 13.33], [-10.08, -9.3, 13.33], [-5.76, -0.01, 14.79], [-10.09, -6.77, 14.75], [-11.52, -7.62, 16.26], [-10.08, -9.32, 16.24], [-11.54, -10.14, 17.7], [-10.08, -6.73, 17.54], [-2.88, -2.67, 7.58], [-12.96, -4.14, 7.62], [-14.4, -5.07, 8.9], [-1.44, -1.69, 8.92], [-2.88, -2.54, 10.42], [-12.96, -4.23, 10.43], [-14.4, -5.08, 11.87], [-1.44, -1.68, 11.87], [-2.88, -2.54, 13.35], [-12.97, -4.22, 13.34], [-2.88, -5.07, 14.82], [-1.45, -1.69, 14.78], [-2.86, -2.53, 16.34], [-12.96, -4.24, 16.28], [-14.37, -5.18, 17.72], [-1.45, -1.6, 17.59], [-8.64, -7.74, 7.58], [-7.2, -9.22, 7.62], [-8.64, -10.14, 8.9], [-7.2, -6.77, 8.92], [-8.64, -7.61, 10.42], [-7.2, -9.31, 10.43], [-8.64, -10.15, 11.87], [-7.2, -6.76, 11.87], [-8.64, -7.62, 13.33], [-7.2, -9.3, 13.33], [-2.88, -0.01, 14.79], [-7.2, -6.77, 14.76], [-8.64, -7.62, 16.26], [-7.2, -9.33, 16.24], [-8.62, -10.14, 17.7], [-7.18, -6.73, 17.53], [-5.76, -7.74, 7.58], [-15.84, -9.22, 7.62], [-17.28, -10.14, 8.9], [-4.32, -6.77, 8.92], [-5.76, -7.61, 10.42], [-15.84, -9.31, 10.43], [-17.28, -10.15, 11.87], [-4.32, -6.76, 11.87], [-5.76, -7.61, 13.35], [-15.85, -9.3, 13.34], [-11.52, -0.0, 14.81], [-4.32, -6.77, 14.79], [-5.77, -7.64, 16.28], [-15.85, -9.33, 16.33], [-11.52, -0.11, 17.77], [-4.32, -6.77, 17.62], [-15.85, -9.54, 30.82], [-11.74, -3.22, 30.82], [-8.43, -9.98, 30.82], [-8.16, -7.58, 30.52], [-0.49, -0.81, 30.53], [-10.09, -8.37, 29.22], [-2.12, -2.1, 29.23], [-6.53, -8.87, 29.22], [-4.32, -0.82, 29.4], [-15.84, -9.42, 27.63], [-11.63, -3.29, 27.63], [-8.54, -10.06, 27.64], [-8.16, -7.59, 27.57], [-0.48, -0.82, 27.56], [-10.08, -8.33, 26.02], [-2.08, -2.13, 26.02], [-6.57, -8.89, 26.02], [-4.32, -0.83, 26.02], [-15.84, -9.43, 24.4], [-11.64, -3.29, 24.4], [-8.53, -10.05, 24.4], [-8.16, -7.59, 24.4], [-0.48, -0.82, 24.4], [-10.08, -8.46, 22.68], [-1.99, -1.89, 22.74], [-6.49, -9.2, 22.52], [-4.32, -0.68, 22.71], [-15.82, -9.33, 20.3], [-11.63, -3.24, 21.35], [-2.79, -0.09, 20.58], [-8.17, -7.69, 21.23], [-0.48, -0.83, 20.84], [-10.06, -8.18, 19.28], [-2.14, -2.87, 19.41], [-7.01, -8.19, 19.18], [-4.32, -1.83, 19.35], [-10.09, -6.16, 30.82], [-11.74, -9.98, 30.82], [-14.19, -6.6, 30.82], [-2.4, -4.2, 30.52], [-12.01, -7.58, 30.53], [-4.33, -4.99, 29.22], [-13.64, -8.86, 29.23], [-12.29, -5.48, 29.22], [-4.32, -7.59, 29.4], [-10.08, -6.03, 27.63], [-11.63, -10.06, 27.63], [-14.3, -6.68, 27.64], [-2.4, -4.21, 27.57], [-12.01, -7.59, 27.56], [-4.32, -4.94, 26.02], [-13.6, -8.89, 26.02], [-12.33, -5.51, 26.02], [-4.32, -7.6, 26.02], [-10.08, -6.05, 24.4], [-11.64, -10.05, 24.4], [-14.29, -6.67, 24.4], [-2.4, -4.21, 24.4], [-12.01, -7.59, 24.4], [-4.32, -4.99, 22.87], [-13.66, -9.18, 22.52], [-12.34, -5.56, 22.85], [-15.84, -7.81, 22.76], [-10.08, -6.16, 21.28], [-5.85, -0.1, 20.58], [-14.39, -6.79, 21.23], [-2.38, -4.18, 21.5], [-11.99, -7.69, 21.23], [-4.33, -4.77, 19.93], [-13.09, -8.19, 19.16], [-12.42, -5.47, 20.03], [-4.37, -7.23, 19.33], [-4.32, -2.77, 30.82], [-5.98, -6.6, 30.82], [-8.43, -3.21, 30.82], [-8.16, -0.81, 30.52], [-6.25, -4.2, 30.53], [-10.09, -1.6, 29.22], [-7.88, -5.48, 29.23], [-6.53, -2.1, 29.22], [-10.08, -4.21, 29.4], [-4.32, -2.65, 27.63], [-5.87, -6.68, 27.63], [-8.54, -3.29, 27.64], [-8.16, -0.82, 27.57], [-6.25, -4.2, 27.56], [-10.08, -1.56, 26.02], [-7.84, -5.51, 26.02], [-6.57, -2.12, 26.02], [-10.09, -4.22, 26.02], [-4.32, -2.66, 24.4], [-5.88, -6.67, 24.4], [-8.53, -3.29, 24.4], [-8.16, -0.82, 24.4], [-6.24, -4.21, 24.4], [-10.08, -1.29, 22.58], [-7.83, -5.55, 22.86], [-6.65, -1.9, 22.74], [-10.09, -4.26, 22.82], [-4.32, -2.64, 21.5], [-5.8, -6.78, 21.29], [-8.54, -3.24, 21.35], [-8.15, -0.84, 20.85], [-6.26, -4.17, 21.51], [-10.08, -1.82, 19.65], [-7.75, -5.46, 20.03], [-6.51, -2.87, 19.41], [-10.08, -4.28, 19.73]], "relaxed_positions_A": [[-11.52, -2.67, 7.58], [-10.08, -4.14, 7.62], [-11.52, -5.07, 8.9], [-10.08, -1.69, 8.92], [-11.52, -2.54, 10.42], [-10.08, -4.23, 10.43], [-11.52, -5.08, 11.87], [-10.08, -1.68, 11.87], [-11.52, -2.53, 13.34], [-10.08, -4.22, 13.33], [-11.53, -5.07, 14.79], [-10.08, -1.69, 14.8], [-11.52, -2.5, 16.29], [-10.08, -4.18, 16.23], [-11.5, -5.1, 17.65], [-10.07, -1.58, 17.56], [-8.64, -2.67, 7.58], [-7.2, -4.14, 7.62], [-8.64, -5.07, 8.9], [-7.2, -1.69, 8.92], [-8.64, -2.54, 10.42], [-7.2, -4.23, 10.43], [-8.64, -5.08, 11.87], [-7.2, -1.68, 11.87], [-8.64, -2.53, 13.34], [-7.2, -4.22, 13.33], [-8.64, -5.07, 14.78], [-7.2, -1.69, 14.8], [-8.64, -2.51, 16.29], [-7.21, -4.2, 16.25], [-8.67, -5.1, 17.65], [-7.19, -1.57, 17.6], [-14.4, -7.74, 7.58], [-12.96, -9.22, 7.62], [-14.4, -10.14, 8.9], [-12.96, -6.77, 8.92], [-14.4, -7.61, 10.42], [-12.96, -9.31, 10.43], [-14.4, -10.15, 11.87], [-12.96, -6.76, 11.87], [-14.4, -7.61, 13.35], [-12.96, -9.3, 13.34], [-8.64, 0.01, 14.82], [-12.97, -6.77, 14.8], [-14.38, -7.61, 16.31], [-12.94, -9.3, 16.26], [-8.63, -0.06, 17.78], [-12.98, -6.64, 17.54], [-5.76, -2.67, 7.58], [-4.32, -4.14, 7.62], [-5.76, -5.07, 8.9], [-4.32, -1.69, 8.92], [-5.76, -2.54, 10.42], [-4.32, -4.23, 10.43], [-5.76, -5.08, 11.87], [-4.32, -1.68, 11.87], [-5.76, -2.53, 13.35], [-4.32, -4.22, 13.34], [-5.76, -5.07, 14.8], [-4.32, -1.69, 14.81], [-5.78, -2.5, 16.29], [-4.33, -4.22, 16.27], [-5.81, -5.1, 17.69], [-4.31, -1.58, 17.59], [-11.52, -7.74, 7.58], [-10.08, -9.22, 7.62], [-11.52, -10.14, 8.9], [-10.08, -6.77, 8.92], [-11.52, -7.61, 10.42], [-10.08, -9.31, 10.43], [-11.52, -10.15, 11.87], [-10.08, -6.76, 11.87], [-11.52, -7.61, 13.34], [-10.08, -9.3, 13.34], [-5.76, 0.01, 14.8], [-10.09, -6.77, 14.79], [-11.52, -7.6, 16.31], [-10.08, -9.3, 16.26], [-11.53, -10.14, 17.75], [-10.08, -6.63, 17.53], [-2.88, -2.67, 7.58], [-12.96, -4.14, 7.62], [-14.4, -5.07, 8.9], [-1.44, -1.69, 8.92], [-2.88, -2.54, 10.42], [-12.96, -4.23, 10.43], [-14.4, -5.08, 11.87], [-1.44, -1.68, 11.87], [-2.88, -2.53, 13.35], [-12.97, -4.22, 13.34], [-2.88, -5.07, 14.81], [-1.44, -1.69, 14.8], [-2.86, -2.51, 16.3], [-12.96, -4.19, 16.28], [-14.38, -5.1, 17.75], [-1.42, -1.54, 17.56], [-8.64, -7.74, 7.58], [-7.2, -9.22, 7.62], [-8.64, -10.14, 8.9], [-7.2, -6.77, 8.92], [-8.64, -7.61, 10.42], [-7.2, -9.31, 10.43], [-8.64, -10.15, 11.87], [-7.2, -6.76, 11.87], [-8.64, -7.61, 13.34], [-7.2, -9.3, 13.34], [-2.88, 0.01, 14.8], [-7.2, -6.77, 14.79], [-8.65, -7.6, 16.31], [-7.22, -9.3, 16.26], [-8.62, -10.15, 17.75], [-7.2, -6.64, 17.52], [-5.76, -7.74, 7.58], [-15.84, -9.22, 7.62], [-17.28, -10.14, 8.9], [-4.32, -6.77, 8.92], [-5.76, -7.61, 10.42], [-15.84, -9.31, 10.43], [-17.28, -10.15, 11.87], [-4.32, -6.76, 11.87], [-5.76, -7.61, 13.35], [-15.84, -9.3, 13.35], [-11.52, 0.01, 14.82], [-4.32, -6.77, 14.81], [-5.78, -7.61, 16.3], [-15.84, -9.29, 16.35], [-11.51, -0.06, 17.77], [-4.32, -6.7, 17.6], [-15.85, -9.46, 30.85], [-11.74, -3.14, 30.85], [-8.44, -9.9, 30.84], [-8.16, -7.5, 30.54], [-0.49, -0.73, 30.55], [-10.09, -8.29, 29.24], [-2.12, -2.02, 29.25], [-6.53, -8.79, 29.25], [-4.32, -0.74, 29.42], [-15.85, -9.34, 27.66], [-11.63, -3.21, 27.66], [-8.55, -9.98, 27.66], [-8.16, -7.51, 27.59], [-0.49, -0.74, 27.59], [-10.08, -8.25, 26.04], [-2.08, -2.05, 26.04], [-6.57, -8.81, 26.04], [-4.33, -0.75, 26.04], [-15.85, -9.35, 24.42], [-11.64, -3.21, 24.42], [-8.53, -9.97, 24.42], [-8.16, -7.51, 24.42], [-0.49, -0.74, 24.42], [-10.1, -8.37, 22.72], [-2.05, -1.86, 22.75], [-6.46, -9.18, 22.63], [-4.32, -0.61, 22.66], [-15.85, -9.25, 20.44], [-11.61, -3.19, 21.38], [-2.72, 0.12, 20.69], [-8.16, -7.64, 21.25], [-0.48, -0.78, 20.93], [-10.03, -8.19, 19.15], [-1.86, -2.62, 19.4], [-6.96, -8.11, 19.12], [-4.17, -2.78, 18.88], [-10.09, -6.08, 30.85], [-11.74, -9.9, 30.85], [-14.2, -6.52, 30.84], [-2.4, -4.12, 30.54], [-12.01, -7.5, 30.55], [-4.33, -4.91, 29.24], [-13.64, -8.79, 29.25], [-12.29, -5.4, 29.25], [-4.32, -7.51, 29.42], [-10.09, -5.96, 27.66], [-11.63, -9.98, 27.66], [-14.31, -6.6, 27.66], [-2.4, -4.13, 27.59], [-12.01, -7.51, 27.59], [-4.32, -4.86, 26.04], [-13.6, -8.81, 26.04], [-12.34, -5.43, 26.04], [-4.33, -7.52, 26.04], [-10.08, -5.97, 24.42], [-11.64, -9.97, 24.42], [-14.3, -6.59, 24.42], [-2.4, -4.13, 24.42], [-12.01, -7.51, 24.42], [-4.27, -4.85, 22.83], [-13.7, -9.04, 22.63], [-12.36, -5.48, 22.84], [-15.8, -7.72, 22.78], [-10.08, -6.12, 21.23], [-5.95, 0.14, 20.7], [-14.45, -6.73, 21.14], [-2.44, -4.06, 21.37], [-12.06, -7.58, 21.25], [-4.62, -4.84, 20.01], [-13.04, -8.13, 19.07], [-12.42, -5.39, 20.02], [-4.5, -7.21, 19.31], [-4.33, -2.69, 30.85], [-5.98, -6.52, 30.85], [-8.44, -3.13, 30.84], [-8.16, -0.73, 30.54], [-6.25, -4.12, 30.55], [-10.09, -1.52, 29.24], [-7.88, -5.4, 29.25], [-6.53, -2.02, 29.25], [-10.09, -4.13, 29.42], [-4.32, -2.57, 27.66], [-5.87, -6.6, 27.66], [-8.55, -3.21, 27.66], [-8.16, -0.74, 27.59], [-6.25, -4.12, 27.59], [-10.08, -1.48, 26.04], [-7.84, -5.43, 26.04], [-6.57, -2.04, 26.04], [-10.09, -4.14, 26.04], [-4.32, -2.58, 24.42], [-5.88, -6.59, 24.42], [-8.53, -3.21, 24.42], [-8.16, -0.74, 24.42], [-6.25, -4.13, 24.42], [-10.05, -1.29, 22.69], [-7.86, -5.46, 22.87], [-6.59, -1.84, 22.76], [-10.07, -4.21, 22.83], [-4.32, -2.41, 21.18], [-5.86, -6.81, 21.4], [-8.51, -3.15, 21.33], [-8.18, -0.74, 20.96], [-6.27, -4.02, 21.6], [-10.1, -1.71, 19.67], [-7.7, -5.4, 20.03], [-6.59, -2.85, 19.27], [-10.05, -4.2, 19.73]], "largest_force_eV_per_A": 0.031}, "notes_on_the_results": {"warnings": ["The joined cell has rearranged, moving an atom of Si in Pd₂Si by 2.2 Å, and another search could end elsewhere."]}, "run_times": ["structure search with the learned potential PET-MAD and D3 (236 atoms): 355 s on 16 vCPUs (AMD EPYC).", "r²SCAN+rVV10 relaxation of a slab in our DFT code, 5 runs (108 to 236 atoms): 134 to 1,508 s each on 16 vCPUs (Intel Xeon).", "r²SCAN+rVV10 single point of a slab in our DFT code, 2 runs (236 atoms): 473 to 507 s each on 60 vCPUs (AMD EPYC, Intel Xeon).", "r²SCAN+rVV10 single point of a slab in our DFT code, 3 runs (108 to 128 atoms): 78 to 511 s each on 16 vCPUs (Intel Xeon)."]}